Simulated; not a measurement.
{"formula": "ScF3", "space_group": "Pm-3m", "property": "Bader charges", "method": {"name": "r²SCAN, with Bader's analysis of the density", "program": "our DFT code", "known_error": "In our tests on over 100 crystals, our DFT code's and VASP's mean charges of an element differed by 0.01 e in the median, and by about 0.3 e at most, in perchlorates, where our DFT code's match a calculation with all the electrons."}, "notes": ["A Bader charge is not an oxidation state: in a salt it's usually smaller, and in an alloy it also counts how the atoms share the space.", "Our own script averages the atoms' charges, and gives any maximum of the density on a bond between two like atoms of a non-metal or metalloid to those atoms.", "The remaining notes are on the crystal's structure and ground state.", "The gap of a halide in r²SCAN is typically 25 to 35% too narrow, by our tests."], "structure": {"cell": {"a": 4.03}, "sites": [["Sc", "1a", 0, 0, 0], ["F", "3d", 0.5, 0, 0]], "relaxed_in": "r²SCAN", "starting_structure": "a measured one from the Crystallography Open Database"}, "values": {"mean_charges_e": {"Sc": 2.29, "F": -0.76}, "mean_basin_volumes_Å3": {"Sc": 8.1, "F": 16.8}}, "ground_state": {"method": "r²SCAN", "program": "our DFT code", "energy_above_hull_meV_per_atom": 0, "magnetic_order": "none"}, "notes_on_the_results": {"notes": ["The basins leave out 11% of the cell, where the density is under 0.001 electrons per bohr³."]}, "run_times": {"this_property": ["Our DFT code, r²SCAN single point with Bader charges (4 atoms, 9×9×9 k-mesh): 3 s on 4 vCPUs (Intel Xeon)."]}}